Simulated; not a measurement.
{"formula": "SrZn", "space_group": "P6_3/mmc", "property": "relaxed structure and formation energy", "method": {"name": "r²SCAN+rVV10", "program": "dft", "known_error": "On layered crystals in our tests, it missed measured formation enthalpies by 0.08 eV per atom and volumes by 1.9% on average. Its competing phases and elements may have used any of our builds. Put on one zero, their energies agreed within 0.13 meV per atom in nine of ten, but about one magnetic run in fifty ended in another state."}, "notes": ["A learned potential took the relaxation's first steps, and DFT finished it. No distortion of lower symmetry was looked for, except any that an order of spins or orbitals brings, so the crystal may be unstable against one.", "The hull is built from a list of measured and predicted phases of these elements, in the same method. Most of those were relaxed by a learned potential and then loosely by DFT, which in a few left the potential's cell as it was.", "The states at the Fermi level are averaged over about 0.1 eV.", "A label such as Zn1 counts that element's sites, in the structure's order."], "caution": "Some of these results are doubtful; see the notes after them.", "values": {"formation_energy_eV_per_atom": -0.2, "energy_above_hull_meV_per_atom": 0, "cohesive_energy_eV_per_atom": 2.01, "band_gap_eV": 0.0, "states_at_fermi_level_per_eV_per_atom": 0.7, "unenhanced_sommerfeld_coefficient_mJ_per_K2_per_mol_of_atoms": 1.66, "density_g_per_cm3": 3.74, "volume_Å3_per_atom": 33.98, "magnetic_order": "ferromagnetic", "kind_of_order_is_decided_in_this_method": false, "net_moment_μB_per_formula_unit": 0.06, "dimensions_of_bonding": 2, "is_polar": false, "nearest_neighbours_Å": {"Zn–Zn": 2.58, "Sr–Zn": 3.29}, "neighbours": {"Sr": "6 Zn at 3.29 Å", "Zn1": "3 Zn at 2.58 Å and 6 Sr at 3.29 Å", "Zn2": "3 Zn at 2.58 Å and 6 Sr at 3.29 Å"}, "lowest_mixture_of_other_formulas": [{"formula": "Sr2Zn", "space_group": "I4/mmm", "share_of_atoms": 0.5, "formation_energy_eV_per_atom": -0.121, "structure_is_by_analogy": true}, {"formula": "SrZn2", "space_group": "Imma", "share_of_atoms": 0.5, "formation_energy_eV_per_atom": -0.238, "structure_is_from": "the Materials Project"}], "energy_above_that_mixture_meV_per_atom": -21}, "structure": {"cell": {"a": 4.465, "c": 15.744}, "sites": [["Sr", "4f", "1/3", "2/3", 0.6199], ["Zn", "2b", 0, 0, 0.25], ["Zn", "2c", "1/3", "2/3", 0.25]], "relaxed_in": "r²SCAN+rVV10", "before_relaxation": {"source": "a calculated one from the Alexandria database", "space_group": "P6_3/mmc", "cell": {"a": 4.561, "c": 15.464}, "sites": [["Sr", "4f", "1/3", "2/3", 0.619], ["Zn", "2b", 0, 0, 0.25], ["Zn", "2c", "1/3", "2/3", 0.25]]}}, "notes_on_the_results": {"notes": ["The strongest bonds, judged by their lengths, form layers, and the shortest contact between those is Sr–Sr at 4.57 Å.", "The formation energy is relative to fcc Sr (ferromagnetic in r²SCAN+rVV10, unlike the real metal; the moments lower that metal by about 8 meV per Sr atom) and hcp Zn.", "Another structure of this formula, one from the Materials Project in space group Pnma, lies 16 meV per atom above the crystal.", "The magnetic order is undecided, since no order with opposed spins was tried. DFT often gives a metal weak moments that the real one lacks, so this one's may not be real."]}, "run_times": {"relaxation_and_ground_state": ["The learned potential PET-MAD, first guess at the structure, which DFT may not use (8 atoms): 12 s on 4 vCPUs (AMD EPYC).", "r²SCAN+rVV10 single point, 4 runs (8 atoms): from 7 s (192 k-points, light settings) to 24 s (192 k-points, spin-polarised, light settings) on 4 vCPUs (AMD EPYC), summing to 65 s.", "r²SCAN+rVV10 relaxation, 3 runs (8 atoms, 5 steps): from 12 s (484 k-points) to 36 s (484 k-points, spin-polarised) on 16 vCPUs (AMD EPYC), summing to 67 s.", "r²SCAN+rVV10 single point with band energies (8 atoms, 484 k-points, bands at 101 k-points, spin-polarised): 25 s on 16 vCPUs (AMD EPYC).", "Together these used 30 vCPU-minutes."]}}